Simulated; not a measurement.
{"formula": "Au5Zn", "space_group": "Cmmm", "property": "plasma frequency and Fermi velocity", "method": {"name": "r²SCAN", "program": "The DFT code and BoltzTraP2 26.3.1", "known_error": "In our tests on 28 metals, its plasma frequencies missed the measured ones by 13% in the median and were mostly too high, most of all in the magnets Fe and FeSn, at 1.7 and 2.6 times the measured."}, "notes": ["BoltzTraP2 interpolated the bands from 2244 irreducible k-points. The sums over the Fermi surface are at 300 K, without spin–orbit coupling. The plasma frequency is Drude's, unscreened. All electrons are taken to have one mean free path λ, which isn't calculated. Correlations that make electrons heavier are left out."], "caution": "The crystal's structure or ground state is in some doubt; see the notes after the results.", "values": {"plasma_frequency_eV": 7.62, "rms_fermi_velocity_1e5_m_per_s": 11.4, "resistivity_times_mean_free_path_1e-16_ohm_m2": 10.1, "lowest_plasma_frequency_eV": 7.31, "highest_plasma_frequency_eV": 8.18, "resistivity_times_mean_free_path_along_best_axis_1e-16_ohm_m2": 9.11, "resistivity_times_mean_free_path_along_worst_axis_1e-16_ohm_m2": 10.8}, "structure": {"cell": {"a": 3.938, "b": 12.327, "c": 4.197}, "sites": [["Au", "2a", 0, 0, 0], ["Au", "4i", 0, 0.3338, 0], ["Au", "4j", 0, 0.158, 0.5], ["Zn", "2c", 0.5, 0, 0.5]], "relaxed_in": "r²SCAN", "starting_structure": "a calculated one from the Alexandria database"}, "ground_state": {"method": "r²SCAN", "program": "dft", "energy_above_hull_meV_per_atom": 10, "magnetic_order": "none"}, "notes_on_the_results": {"notes": ["The plasma frequency is 8.18 eV along c, 7.34 along b and 7.31 along a, with a root mean square of 7.62. On their own k-mesh, these sums have 0.29 states per eV and atom at the Fermi level.", "The resistivity times λ is 9.11 × 10⁻¹⁶ Ω m² along c, 10.5 along a and 10.8 along b, with a harmonic mean of 10.1.", "The remaining notes are on the crystal's structure and ground state.", "Learned potentials relaxed some other structures of this formula and put them higher, and DFT didn't calculate them, so one may still be lower."]}, "run_times": {"this_property": ["r²SCAN single point with band energies (6 atoms, 480 k-points, bands at 132 k-points): 15 s on 4 vCPUs (AMD EPYC).", "r²SCAN single point with band energies, 7 runs (6 atoms, 480 k-points): from 8 s (bands at 342 k-points) to 14 s (bands at 1,122 k-points) on 16 vCPUs (AMD EPYC), summing to 75 s.", "BoltzTraP2, band interpolation and Boltzmann transport, 4 runs (6 atoms, 4 bands): from 9 s (848 irreducible k-points) to 33 s (2,244 irreducible k-points) on 4 vCPUs (AMD EPYC), summing to 63 s.", "Together these used 25 vCPU-minutes."]}}